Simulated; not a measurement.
{"formula": "Ca2CuO3", "space_group": "Immm", "property": "band gap", "method": {"name": "HSE06, without phonons or spin–orbit coupling", "program": "dft", "known_error": "In our tests on nine magnetic oxides of copper, HSE06's gap was always wider than the measured one, by 1.4 eV on average."}, "notes": ["Whether the gap is direct is judged in the zone of the magnetic cell, which is twice as large as the crystal's primitive cell and folds its bands.", "Excitations within a partly filled d shell can absorb light far below this gap.", "The remaining notes are on the crystal's structure and ground state.", "r²SCAN can choose the wrong magnetic order, or give one to a crystal that really has none."], "values": {"band_gap_eV": 3.3, "gap_type": "indirect", "least_direct_gap_eV": 3.68, "sizes_of_the_largest_moments_within_atomic_spheres_μB": {"Cu": 0.64}}, "measured": ["Measured: band gap 1.7 eV (electron spectroscopy).", "Measured: ordered moment 0.1 μB (for Cu, approximate value).", "Measured: ordered moment 0.09 μB (quasi one-dimensional corner-sharing Cu-O chain structure, single crystal, for Cu, zero-field muon spin relaxation)."], "structure": {"cell": {"a": 3.248, "b": 3.774, "c": 12.141}, "sites": [["Ca", "4i", 0, 0, 0.3504], ["Cu", "2a", 0, 0, 0], ["O", "2d", 0.5, 0, 0.5], ["O", "4i", 0, 0, 0.1604]], "relaxed_in": "r²SCAN", "starting_structure": "a measured one from the Crystallography Open Database"}, "ground_state": {"method": "r²SCAN", "program": "dft", "energy_above_hull_meV_per_atom": 0, "band_gap_eV": 1.14, "magnetic_order": "antiferromagnetic"}, "run_times": {"this_property": ["HSE06 single point with band energies (12 atoms, 60 k-points, bands at 4 k-points, spin-polarised): 80 s on 16 vCPUs (AMD EPYC)."]}}